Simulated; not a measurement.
{"subject": "Segregation of Zn to the coincidence interface of Mo(110) with O-terminated α-quartz SiO2(0001)", "series": ["Guests at the coincidence interface of Mo(110) with O-terminated α-quartz SiO2(0001), in which the guest changes", "Zn at the interfaces of Mo (bcc), in which the other material or the faces that meet changes"], "method": "Plane-wave PAW r²SCAN, at a cutoff of 540 eV, with no spin–orbit coupling, zero-point energy or entropy. The periodic cell has 203 sites and one guest for every 1.19 nm² of the interface, 9.5 Å from its images. Its size is fixed, and its second interface, whose atoms are held, is 12.6 Å away across the Mo. The learned potential PET-MAD proposed forms at the interface from 48 starts. r²SCAN relaxed 8 of those forms, mostly the likeliest to be lowest. The perfect crystal, in a cell of 128 sites, was searched likewise. The starts had the guest both on sites and in holes, and an atom that it replaces goes to the perfect crystal. A guest beside a vacancy wasn't tried, and a large one may lie lower there. Nor was it tried on the sites of the SiO2 or inside that, where it may lie lower. Relaxations ran to 0.015 eV/Å, looser than the program's default, on 3 k-points with a Gaussian smearing of 0.25 eV. Each energy is a single point on 20 k-points, at a smearing of 0.15 eV, with a search for lower electronic states, extrapolated to no smearing. In those the program solves a few k-points and interpolates to the rest, which isn't its default, and the search's trials take a coarser mesh. The other cells' meshes are about as dense. The other methods are such single points on r²SCAN's lowest structures, scaled to their own volume of Mo: PBEsol (510 eV, lengths × 0.9932) and RPBE (510 eV, lengths × 1.008). Neighbours are an element's atoms up to 1.25 times as far as its nearest. A segregation energy is a form's energy less that of the guest's lowest form in the perfect crystal, so a negative one means that the interface binds it. Whether the guest would dissolve or precipitate isn't tested.", "known_errors": "In our tests on 6 cases at interfaces, twice the area moved the lowest segregation energy by 0.04 eV on average (8% of the mean size, and at most 0.11 eV), and the change in the work of separation by 0.07 eV on average (8% of the mean size, and at most 0.18 eV). Harder searches on other potentials found a form over 0.05 eV lower, in the bulk or at the interface, in none of 20 random cases, and on the faces in 4 of 20. None of those tests had a compound wire or SiO2. ", "lab_check": "Too few measurements could be compared to pass or fail our segregation energies at interfaces. Against the only one, a loosely measured enthalpy at Al's interface with Al₂O₃, r²SCAN bound the guest too weakly, by 57% of the measured size.", "clean_interface": {"method": "r²SCAN", "surface_cells_of_wire_and_partner": [17, 6], "angle_between_their_shortest_lattice_vectors_deg": 4.7, "wire_strain_percent": 0, "partner_principal_strains_percent": [-0.9, -4.3], "wire_thickness_A": 12.6, "partner_thickness_A": 11.2, "wire_atoms_in_a_full_layer": 17, "wire_atoms_added_at_the_interface": -1, "wires_outer_layers": [{"atoms": 16, "spacing_from_the_partners_first_layer_A": 1.59}], "pairs_across_the_interface": {"Mo-O": {"shortest_A": 2.06, "within_2.64_A": {"pairs_per_nm2": 23.5, "mean_A": 2.2}}, "Mo-Si": {"shortest_A": 2.78, "within_3.18_A": {"pairs_per_nm2": 8.4, "mean_A": 3.01}}}, "parted_face": "The faces keep the interface's own arrangement or number of atoms, so they aren't both perfect.", "work_of_adhesion_against_a_perfect_face_J_m2": 6.02, "work_of_parting_one_layer_within_the_wire_J_m2": 5.9, "bonds_that_the_partners_bare_face_formed_A": {"O-O": [1.44, 1.45, 1.61, 1.62]}, "partner": "Every layer of it has distorted, by 0.21 to 0.85 Å.", "found_by": "learned potentials' searches over translations and the number of the wire's atoms, with the lowest forms relaxed in r²SCAN. The orientation and termination were chosen, and the interface was kept sharp."}, "in_the_perfect_crystal": [{"form": "in place of Mo", "r²SCAN": {"site_without_the_guest": {"neighbours": "14 Mo at a mean 2.91 Å", "Voronoi_volume_A3": 15.6}, "guest_to_neighbours_A": {"Mo": [2.76, 2.76, 2.76, 2.76, 2.76, 2.76, 2.76, 2.76, 3.11, 3.11, 3.11, 3.11, 3.11, 3.11]}, "guest_Voronoi_volume_A3": 15.9, "largest_move_of_the_host_A": 0.04, "guest_Bader_charge_e": -0.14}}], "at_the_interface": [{"form": "interstitial, 1.0 Å from the plane", "such_places_per_nm2": 0.84, "r²SCAN": {"nearest_site_of_the_clean_cell_A": 2.44, "guest_to_neighbours_A": {"Mo": [2.57, 2.58, 2.76, 2.76, 2.87, 2.88, 2.96, 2.96, 2.97, 2.99], "O": [3.25, 3.26, 3.26, 3.27, 3.29, 3.35, 3.43]}, "guest_Voronoi_volume_A3": 16.8, "largest_move_of_the_host_A": 0.17, "guest_Bader_charge_e": -0.1, "segregation_energy_eV": -1.02}}, {"form": "in place of Mo, 0.9 Å from the plane", "such_places_per_nm2": 0.84, "r²SCAN": {"site_without_the_guest": {"neighbours": "1 O at a mean 2.12 Å and 10 Mo at a mean 2.86 Å", "Voronoi_volume_A3": 15.0}, "guest_to_neighbours_A": {"O": [2.05], "Mo": [2.61, 2.64, 2.76, 2.77, 2.84, 2.85, 3.04, 3.06, 3.1, 3.19]}, "guest_Voronoi_volume_A3": 15.2, "largest_move_of_the_host_A": 0.15, "guest_Bader_charge_e": 0.18, "segregation_energy_eV": -0.85}}, {"form": "in place of Mo, 0.9 Å from the plane", "such_places_per_nm2": 0.84, "r²SCAN": {"site_without_the_guest": {"neighbours": "1 O at a mean 2.13 Å and 10 Mo at a mean 2.84 Å", "Voronoi_volume_A3": 14.9}, "guest_to_neighbours_A": {"O": [2.08], "Mo": [2.62, 2.64, 2.74, 2.77, 2.82, 2.86, 3.0, 3.04, 3.1, 3.14]}, "guest_Voronoi_volume_A3": 15.2, "largest_move_of_the_host_A": 0.14, "guest_Bader_charge_e": 0.16, "segregation_energy_eV": -0.77}}, {"form": "in place of Mo, 0.9 Å from the plane", "such_places_per_nm2": 0.84, "r²SCAN": {"site_without_the_guest": {"neighbours": "1 O at a mean 2.09 Å and 10 Mo at a mean 2.84 Å", "Voronoi_volume_A3": 15.6}, "guest_to_neighbours_A": {"O": [2.13], "Mo": [2.66, 2.66, 2.7, 2.7, 2.9, 3.0, 3.01, 3.03, 3.05, 3.06]}, "guest_Voronoi_volume_A3": 16.4, "largest_move_of_the_host_A": 0.15, "guest_Bader_charge_e": 0.12, "segregation_energy_eV": -0.51}}, {"form": "in place of Mo, 0.9 Å from the plane", "such_places_per_nm2": 0.84, "r²SCAN": {"site_without_the_guest": {"neighbours": "2 O at a mean 2.13 Å, 8 Mo at a mean 2.81 Å and 1 Si at a mean 2.78 Å", "Voronoi_volume_A3": 14.8}, "guest_to_neighbours_A": {"O": [1.94], "Mo": [2.55, 2.61, 2.69, 2.76, 2.85, 2.89, 2.93, 3.14]}, "guest_Voronoi_volume_A3": 15.1, "largest_move_of_the_host_A": 0.39, "guest_Bader_charge_e": 0.2, "segregation_energy_eV": -0.5}}, {"form": "in place of Mo, 0.9 Å from the plane", "such_places_per_nm2": 0.84, "r²SCAN": {"site_without_the_guest": {"neighbours": "1 O at a mean 2.09 Å and 10 Mo at a mean 2.84 Å", "Voronoi_volume_A3": 15.4}, "guest_to_neighbours_A": {"O": [2.09], "Mo": [2.66, 2.67, 2.7, 2.71, 2.88, 2.99, 3.01, 3.03, 3.04, 3.07]}, "guest_Voronoi_volume_A3": 16.2, "largest_move_of_the_host_A": 0.13, "guest_Bader_charge_e": 0.14, "segregation_energy_eV": -0.44}}, {"form": "in place of Mo, 0.7 Å from the plane (the tightest site)", "such_places_per_nm2": 0.84, "r²SCAN": {"site_without_the_guest": {"neighbours": "3 O at a mean 2.34 Å, 7 Mo at a mean 2.78 Å and 1 Si at a mean 2.90 Å", "Voronoi_volume_A3": 14.2}, "guest_off_that_site_A": 0.31, "guest_to_neighbours_A": {"O": [2.15], "Mo": [2.63, 2.64, 2.71, 2.72, 2.77, 2.88, 3.0, 3.02, 3.03], "Si": [2.92]}, "guest_Voronoi_volume_A3": 15.1, "largest_move_of_the_host_A": 0.68, "guest_Bader_charge_e": 0.17, "segregation_energy_eV": -0.35}}, {"form": "in place of Mo, 2.9 Å from the plane (the roomiest site)", "such_places_per_nm2": 0.84, "r²SCAN": {"site_without_the_guest": {"neighbours": "13 Mo at a mean 2.93 Å", "Voronoi_volume_A3": 17.5}, "guest_to_neighbours_A": {"Mo": [2.73, 2.74, 2.74, 2.77, 2.77, 2.82, 2.94, 2.96, 3.02, 3.19, 3.2, 3.25, 3.25]}, "guest_Voronoi_volume_A3": 18.2, "largest_move_of_the_host_A": 0.2, "guest_Bader_charge_e": -0.11, "segregation_energy_eV": 0.04}}], "lowest_form": {"segregation_energy_eV": {"r²SCAN": -1.02, "PBEsol": -1.11, "RPBE": -0.81}, "agreement": "The methods agree on the sign. In r²SCAN, PBEsol and RPBE the interface binds the guest. They span 0.30 eV, or 27% of the largest."}, "cohesion": {"method": "The cell is parted between its two materials by 13 Å of vacuum, with a dipole correction, and relaxed. The change in the work of separation is the guest's energy on the faces less that in its lowest form at the interface (Rice and Wang's measure), so a positive one strengthens it and a negative one embrittles it. This is ideal brittle parting, with no plasticity, and it matters only as far as the guest gathers there. r²SCAN relaxed 1 of the potential's forms on the faces. The two materials stay joined at the cell's second interface.", "lab_check": "This sort missed its lab check, of the sign of a guest's effect on adhesion. With the guest in the lowest form that counted on either face, r²SCAN (in some cases r²SCAN+rVV10) had the right sign in 12 of 13 cases where it lowers a measured adhesion, and in 6 of 11 where it raises one (3 of 11 before we found values on oxides' faces unsound, and stopped counting them). With the guest kept on the wire's face those were 9 of 13 and 9 of 11. Most of the measurements are loose, and a bare face can be far more reactive than a real one.", "doubts": ["The bare oxygen-rich face is far more reactive than a real one, and the lowest way of pairing its oxygens wasn't searched for.", "Some of these results are doubtful; see the notes after them."], "with_the_guest_on_the_face_of_the_wire": {"form": "added, 0.2 Å beyond the outermost plane of the face of Mo", "r²SCAN": {"guest_to_neighbours_A": {"Mo": [2.8, 2.8, 2.81, 2.81, 2.81, 2.81, 3.09, 3.09, 3.15, 3.15]}, "largest_move_of_the_host_A": 0.11, "guest_Bader_charge_e": -0.2, "change_in_work_function_eV": 0.09, "segregation_energy_eV": -2.59}, "change_in_work_of_separation_eV_per_guest": {"r²SCAN": -1.57, "PBEsol": -1.48, "RPBE": -1.62}, "at_this_coverage": {"r²SCAN": {"J_m2": -0.21, "percent_of_the_clean_work": -3.5}}, "agreement": "The methods agree on the sign. In r²SCAN, PBEsol and RPBE it lowers the work of this parting, which may not be the easiest. They span 0.14 eV, or 9% of the largest."}, "with_the_guest_on_the_face_of_the_other_material": "No value is given. That parting may be the easier one.", "notes_on_the_results": {"doubts": ["In r²SCAN, PBEsol and RPBE, on the faces, the cell without the guest is magnetic, and the guest can change its moments.", "The clean Mo parts more easily within itself, so this isn't where the joint would break, and its own atoms may also gain by staying on the other face.", "So its faces are metastable, and the value of a guest that disturbs them is unsure by up to about 4.3 eV."]}}, "structure": {"about": "The lowest form at the interface, relaxed in r²SCAN, in Å, from the guest outwards. The interface is normal to z.", "cell": [[-5.457, 7.718, 0.0], [-11.824, -5.145, 0.0], [0.071, -0.825, 23.797]], "atoms": "Zn 0.00 0.00 0.00; Mo 0.93 1.32 -2.00; Mo -0.92 -1.34 -2.01; Mo 0.98 -2.58 0.15; Mo -0.96 2.59 0.18; Mo 2.85 0.02 0.35; Mo -2.86 -0.04 0.33; Mo 1.63 2.45 0.37; Mo -1.82 1.25 -1.97; Mo -1.61 -2.48 0.32; Mo 1.84 -1.28 -1.99; O -2.27 1.61 1.67; O 2.28 1.15 2.02; O 0.02 -2.58 2.00; O 2.30 -1.63 1.67; O -2.32 -1.23 1.98; O -0.02 2.65 2.05; O -0.52 0.40 3.36; Si -1.12 1.80 2.87; Si 1.31 -2.23 2.90; Mo 0.01 -0.02 -4.24; Mo 3.61 1.30 -1.99; Mo -3.59 -1.34 -2.00; Mo 0.01 3.84 -2.01; Mo 0.01 -3.87 -2.02; Mo -3.66 2.56 0.24; Mo 3.68 -2.58 0.25; O 0.96 -1.42 4.25; Si -0.04 -0.25 4.75; Si -3.05 -2.42 2.82; Si 3.15 2.25 2.85; Mo -0.91 2.55 -4.23; Mo -2.73 -0.02 -4.22; Mo 2.75 -0.03 -4.22; Mo 0.92 -2.58 -4.23; Mo 0.92 4.99 0.04; Mo -0.91 -5.00 0.04; O 3.47 3.33 1.65; Mo -4.53 1.28 -1.95; O -3.42 -3.44 1.58; Mo -2.72 3.84 -1.98; Mo 4.54 -1.31 -1.94; Mo 2.75 3.85 -1.97; Mo -2.74 -3.89 -1.98; O -1.75 2.40 4.23; Mo 4.57 2.51 0.07; Mo -4.56 -2.57 0.05; Mo 1.83 2.56 -4.22; Mo -1.81 -2.60 -4.22; O -2.02 -3.15 3.81; O 2.20 -3.45 3.44; Mo -5.34 -0.19 0.15; Mo 5.35 0.14 0.21; O 2.28 2.94 4.01; O 0.78 0.77 5.72; O -1.29 -0.77 5.64; O -4.67 0.62 3.60; O 4.47 1.63 3.56; O -5.18 2.44 1.77; O 5.21 -2.41 1.78; O -4.31 -1.96 3.70; Mo -3.62 2.55 -4.20; Mo 3.64 -2.59 -4.21; O 4.94 -0.92 3.92; Mo 3.65 5.28 0.35; Mo -3.68 -5.34 0.36; O 3.34 0.34 5.57; Si -2.77 3.52 4.78; Si -5.84 1.34 2.76; Mo 0.92 1.25 -6.43; Si 4.67 0.47 4.69; Si -4.77 -0.67 4.56; Mo -0.91 -1.31 -6.44; Mo 0.91 5.13 -4.21; Si 1.93 4.33 4.74; Mo 4.55 2.55 -4.23; Mo -4.54 -2.59 -4.22; Mo -0.90 -5.16 -4.21; O 1.72 5.48 3.62; Si -1.98 -4.50 4.68; Si 6.00 -1.46 2.82; Mo -1.81 1.27 -6.43; Mo 6.39 1.24 -1.99; Mo -6.38 -1.29 -2.00; Mo 1.84 -1.31 -6.44; O -6.57 0.23 1.82; O 6.60 -0.24 1.91; Mo -5.46 -0.02 -4.22; Mo 5.46 -0.02 -4.22; Si 2.13 0.61 6.59; O 0.59 4.12 5.58; O -1.43 -5.72 3.79; O -3.86 -0.38 5.84; Si -2.47 -0.28 6.63; O -1.09 -4.19 5.97; O -4.05 2.89 5.52; Mo 0.01 3.84 -6.44; Mo 3.63 1.28 -6.44; Mo -3.64 -1.31 -6.43; Mo 0.01 -3.89 -6.43; O 3.48 -3.26 5.84; Mo 3.64 5.13 -4.22; Mo -3.63 -5.17 -4.21; O -2.28 1.22 7.18; Mo -7.28 1.28 -1.95; Mo 7.29 -1.32 -1.95; O 0.88 -2.84 7.14; Si 0.38 -4.27 6.64; O -3.46 -4.93 5.14; O 2.05 -0.60 7.63; Si -0.58 4.35 6.65; Mo -4.55 1.26 -6.44; Mo -2.72 3.84 -6.45; Mo -2.73 -3.88 -6.44; Mo 2.72 3.85 -6.47; Mo 4.57 -1.31 -6.45; O 2.36 1.96 7.45; O 3.11 4.73 5.77; O -6.28 -0.90 5.07; O 5.89 0.80 5.67; O -0.60 3.12 7.70; O -2.58 -1.24 7.92; Mo -0.01 -0.02 -8.65; Si 1.51 -1.94 8.32; Si -1.45 1.93 8.37; O -4.06 -3.23 7.06; Si -4.49 -4.59 6.33; Mo -0.86 2.54 -8.68; Mo -2.70 -0.03 -8.68; O -0.51 0.82 9.04; Mo 2.74 -0.04 -8.68; Mo 0.88 -2.58 -8.70; Mo -6.37 -1.31 -6.45; Mo 6.38 1.25 -6.45; O 4.67 3.09 7.25; Mo -1.79 -2.59 -8.62; Mo 1.80 2.57 -8.66; O 5.13 -2.00 7.47; Si 3.68 2.36 8.30; Si -3.43 -2.54 8.36; O 0.33 -1.63 9.37; Si -7.24 -0.71 6.35; Mo -3.61 2.56 -8.64; O -5.16 2.49 7.92; Mo 3.67 -2.61 -8.70; Mo -7.28 1.26 -6.46; Mo 7.30 -1.31 -6.47; O 2.72 -2.63 9.13; O -6.80 0.55 7.26; O 4.27 1.01 8.96; O -2.36 -3.49 9.08; Mo 4.57 2.52 -8.66; Si -0.07 -0.27 10.15; O -2.39 2.55 9.53; Mo -4.57 -2.58 -8.70; Mo 0.88 5.15 -8.76; Mo 5.44 0.01 -8.65; Mo -5.48 0.00 -8.70; O 1.62 4.89 9.00; O 7.36 -0.67 7.38; Si -6.05 1.28 8.49; O -5.02 0.32 9.25; Si 6.39 -1.52 8.36; O 3.47 3.34 9.54; O -4.64 -2.20 9.39; Mo -3.62 -5.18 -8.69; Mo 3.67 5.12 -8.75; Mo 1.71 -1.36 -10.76; Mo 0.97 1.20 -10.89; O 1.18 0.34 10.96; Mo -1.76 1.28 -10.82; Mo -6.38 2.56 -8.69; Mo -0.97 -1.29 -10.97; O -1.22 -0.69 11.23; Si 3.04 -3.72 10.28; Si 2.36 4.24 10.27; O -1.67 -5.91 9.58; Mo 3.53 1.24 -10.75; Mo -3.61 -1.23 -10.73; O 6.06 -0.61 9.63; Si 4.94 0.33 10.26; Si -2.21 -4.55 10.26; Si -5.00 -0.90 10.29; Mo 0.03 -3.97 -10.87; Mo -2.70 3.76 -10.73; Mo 2.71 3.67 -10.79; Mo -0.04 3.94 -11.04; Mo -2.67 -3.77 -10.80; Mo -4.56 1.35 -10.75; O 1.54 3.25 11.28; O 4.00 -0.59 11.23; Mo 4.61 -1.27 -11.07; O -3.87 -0.72 11.43; O -1.15 -3.98 11.41; O 1.88 -3.72 11.45; O 4.43 -3.45 11.10; O -3.54 -4.75 11.15; O 5.63 1.41 11.29; Mo 5.29 3.75 -11.01; Mo 6.54 1.29 -10.91; O 3.00 5.33 11.31; O -6.38 -0.96 11.14; Mo 7.19 -1.15 -10.80; Mo -7.28 1.11 -11.04"}, "run_times": ["relaxations with the learned potential PET-MAD, which propose the guest's sites, 3 runs (128 to 203 atoms): 49 to 1,010 s each on 16 vCPUs (AMD EPYC, Intel Xeon).", "r²SCAN relaxation, 4 runs (128 to 129 atoms): 162 to 821 s each on 8 vCPUs (AMD EPYC, Intel Xeon).", "r²SCAN single point, with a search for lower electronic states, in the DFT code, 2 runs (128 to 203 atoms): 38 to 187 s each on one H200.", "r²SCAN single point, with a search for lower electronic states, in the DFT code, 8 runs (128 to 203 atoms): 718 to 2,762 s each on 16 vCPUs (AMD EPYC, Intel Xeon).", "PBEsol stresses of the perfect crystal, for its lattice, in the DFT code (1 atoms): 5 s on 16 vCPUs (AMD EPYC).", "PBEsol single point, with a search for lower electronic states, in the DFT code, 5 runs (128 to 204 atoms): 31 to 120 s each on one H100.", "PBEsol single point, with a search for lower electronic states, in the DFT code (128 atoms): 36 s on one H200.", "RPBE stresses of the perfect crystal, for its lattice, in the DFT code (1 atoms): 4 s on 16 vCPUs (AMD EPYC).", "RPBE single point, with a search for lower electronic states, in the DFT code, 3 runs (128 to 204 atoms): 20 to 156 s each on one H100.", "RPBE single point, with a search for lower electronic states, in the DFT code, 3 runs (128 to 203 atoms): 29 to 124 s each on one H200.", "r²SCAN relaxation, 2 runs (203 atoms): 14 to 48 s each on one H200.", "r²SCAN relaxation, 9 runs (203 to 204 atoms): 270 to 1,157 s each on 16 vCPUs (AMD EPYC, AMD EPYC 9755, Intel Xeon).", "r²SCAN relaxation, 3 runs (203 to 204 atoms): 20 to 61 s each on one H100.", "r²SCAN single point, with a search for lower electronic states, in the DFT code, 2 runs (203 to 204 atoms): 56 to 209 s each on one H100.", "r²SCAN single point, with a search for lower electronic states, in the DFT code (204 atoms): 673 s on 32 vCPUs (AMD EPYC)."]}